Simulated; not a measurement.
{"material": "amorphous Fe₇₇B₁₂Zr₁₁", "nominal_atomic_percent": {"B": 12.0, "Fe": 77.0, "Zr": 11.0}, "how_its_cells_were_made": "The learned potential PET-OMat-S 1.0 cooled 4 melts of about 100 atoms (starting temperature 2900 to 3300 K) at 80 to 90 K/ps, with its pressure corrected to DFT's, to 45% of their starting temperature, and then to 300 K in a few ps. VASP, in r²SCAN at one k-point, with collinear spin from a ferromagnetic start, then relaxed each glass's atoms and volume at 0 K. So fast a quench leaves more disorder than a real glass has, and the composition may really crystallise or unmix.", "cell": "Number 4 of 4. One cell's values scatter about the glass's.", "atoms_in_the_cell": {"B": 12, "Fe": 77, "Zr": 11}, "structure": {"method": "A learned potential's quench, relaxed in r²SCAN by VASP.", "cubic_cell_side_angstrom": 10.73, "positions_angstrom": {"B": [[3.04, 5.25, 8.19], [8.43, 8.28, 1.27], [6.69, 5.22, 0.5], [1.95, 6.02, 2.63], [7.55, 6.84, 4.55], [2.61, 0.15, 4.3], [5.47, 1.35, 0.51], [2.36, 2.12, 9.46], [5.64, 2.74, 8.0], [6.87, 3.66, 4.6], [3.77, 3.64, 5.5], [7.37, 9.68, 1.34]], "Fe": [[4.1, 10.65, 10.42], [2.6, 8.92, 4.8], [1.53, 3.0, 5.62], [8.31, 3.66, 0.34], [10.34, 3.16, 4.12], [8.54, 4.88, 4.61], [4.06, 6.48, 9.51], [0.51, 5.37, 4.18], [2.72, 4.23, 3.69], [9.4, 3.3, 8.77], [3.29, 2.4, 7.29], [0.6, 2.78, 10.35], [5.11, 3.61, 3.49], [2.86, 0.25, 8.42], [5.52, 2.45, 5.86], [9.04, 7.04, 3.02], [8.42, 6.22, 0.93], [3.61, 1.88, 4.4], [0.11, 9.26, 5.82], [7.98, 2.0, 5.11], [9.1, 9.84, 2.55], [7.84, 5.72, 9.28], [0.53, 7.81, 3.76], [6.83, 8.09, 2.84], [3.12, 10.44, 2.32], [6.54, 10.59, 10.04], [3.8, 10.64, 6.22], [0.73, 1.48, 8.18], [9.53, 4.52, 2.27], [9.95, 2.71, 6.53], [5.35, 0.69, 7.93], [9.87, 0.79, 4.35], [0.86, 10.17, 3.33], [4.93, 9.04, 8.38], [1.59, 6.51, 8.38], [5.44, 10.14, 1.64], [1.22, 7.08, 6.03], [6.85, 2.33, 9.69], [4.77, 10.36, 4.05], [6.47, 0.18, 5.85], [3.57, 7.16, 7.01], [5.64, 4.54, 9.6], [9.11, 7.69, 9.9], [9.52, 0.38, 6.75], [2.18, 8.15, 2.12], [7.28, 0.24, 3.44], [10.43, 5.12, 6.87], [2.86, 8.6, 9.4], [10.63, 9.9, 8.55], [5.83, 6.6, 7.92], [1.4, 0.59, 5.96], [0.7, 8.05, 10.0], [7.01, 5.23, 2.64], [7.81, 2.85, 2.85], [2.48, 5.09, 6.22], [5.47, 1.5, 2.7], [10.56, 8.61, 1.38], [3.95, 8.37, 0.69], [9.65, 6.85, 5.33], [1.34, 3.82, 8.13], [10.18, 7.56, 7.72], [2.81, 4.27, 10.05], [4.42, 2.23, 9.63], [9.21, 1.16, 9.6], [7.86, 6.82, 6.74], [2.94, 6.66, 4.3], [7.62, 1.54, 7.57], [1.26, 4.23, 1.67], [1.88, 9.03, 7.33], [7.49, 1.1, 1.08], [4.61, 4.44, 7.4], [1.49, 1.78, 3.3], [0.21, 6.38, 1.67], [2.15, 6.47, 0.31], [5.96, 3.31, 1.09], [8.95, 9.88, 10.69], [4.45, 8.13, 3.04]], "Zr": [[7.75, 9.32, 8.06], [5.37, 5.56, 5.04], [1.38, 10.67, 0.08], [4.3, 5.64, 1.67], [3.24, 2.36, 1.33], [10.02, 1.64, 1.71], [6.33, 7.78, 10.64], [5.57, 8.39, 5.63], [10.53, 5.31, 10.0], [7.47, 4.19, 7.06], [8.46, 9.14, 4.98]]}}, "density": {"method": "The volume that VASP's r²SCAN gave after the learned potential's quench.", "known_error": "Against 31 measured amorphous metals it was 3% high on average, and its root-mean-square error in a change was 9%.", "g_per_cm3": 7.3}}